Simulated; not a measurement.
{"material": "amorphous SiO₂/largely crystalline HfO₂ with an oxide layer of Ba", "family": "dipole layers between amorphous silica and largely crystalline hafnia", "design": {"dopant": "Ba", "codopant": null, "share": 50}, "added_cations_1e14_per_cm2": {"Ba": 7.26}, "method": "Learned potentials made this structure. NEP89 quenched the two films, and PET-MAD relaxed them, and then, with every mass set to 25 u, melted the middle of the stack at 5000 K, held it at 3200 K for 4.5 ps, cooled it to 1400 K in 9 ps and then to 100 K, and relaxed it. r²SCAN at 500 eV (PAW, Γ point, dipole correction) then relaxed it for up to 12 steps, towards 0.12 eV/Å. Atoms tagged 0 stayed where the potentials put them, and those tagged 2 moved as one body. The undoped stacks' and crystalline oxides' values were calculated beforehand in the DFT code, with the same PAW files. A threshold shift is the vacuum step of a blank, which is the same stack with a layer of HfO₂, less this stack's.", "check_against_measurements": "This method missed its check: for six elements, differences between mean shifts were 0.32 V off, where 0.25 was allowed and predicting no change gives 0.44. That supports a large change's direction, and not its size. The other quantities are unchecked. No measured shift was compared for Ba.", "limits": "There is no silicon channel, gate metal or fixed charge, and the layer was put at the interface by hand. The potentials have no explicit long-range electrostatics. PET-MAD's energies favour large dipoles more than r²SCAN's do, so it probably exaggerates differences between layers. The slab's free faces can set its gap. The melt's height is fixed by an assumed volume for each oxide, which the added thickness mostly repeats.", "note": "This is one small glass. Its step scatters from glass to glass by 0.6 to 1.2 V, depending on the layer, so only the mean of many is a prediction. A state's shares are as the DFT code divides it among the atoms, and another division would give other shares.", "zero_of_the_shifts": "The blank only adds HfO₂ to HfO₂, which should shift nothing, yet its vacuum step lies 0.26 ± 0.05 V from that of the stack with no layer, for an unknown cause. So the zero of these shifts is unsure by about that much, and those from the blank were mostly more negative than the measured ones.", "threshold_shift_of_all_cells_V": {"mean": -1.329, "standard_error": 0.079, "cells": 126, "mean_from_the_stack_with_no_layer": -1.066}, "r2SCAN": {"vacuum_step_hafnia_less_silica_eV": -0.442, "slab_gap_eV": 3.898, "highest_filled_state_shares": {"Si": 0.04, "O": 0.91, "Hf": 0.0, "Ba": 0.05}, "lowest_empty_state_shares": {"Si": 0.02, "O": 0.52, "Hf": 0.31, "Ba": 0.14}, "threshold_shift_V": -1.066, "largest_force_left_eV_per_angstrom": 0.096, "dopants": {"Ba": {"effective_coordination_number": 4.89, "oxygen_bond_angstrom": 2.649, "share_of_its_oxygens_on_Si": 0.39, "share_of_its_oxygens_on_Hf": 0.68}}, "Si_O_Si_bridges": 43, "oxygens_on_one_Si": 10, "O_O_bonds": 0}, "structure_from_the_learned_potentials": {"cell_angstrom": [10.5, 10.5, 30.0], "elements": "Si O O O O O O Si O Si O O Si O Si Si O O O O O O O Si O Si Si Si O Si O O Si O Si O O O Si Si O O O O O O Si Si O O O O O O Si Si O O O O O Si Si O O O O Si O Si O Si O Hf Hf O Hf Hf Hf O O Hf Hf O O Hf Hf O Hf O O O O O O O Hf O Hf Hf O O O Hf O O O O O O Hf O O Hf O O O Hf O O O Hf O O O Hf O Hf O O O O O O O Hf Hf O Hf Hf O O O O Ba Ba O Ba O Ba O O Ba Ba O O Ba Ba O O", "tags": "0001010101010001011001101010100111000001011010011110001100101100101111101222212122212212112121222111122122112211111112222221122111212121122121111111111111111111", "positions_angstrom": [[4.192, 7.309, 6.397], [10.113, 2.678, 7.073], [5.676, 0.878, 5.275], [4.879, 6.715, 15.662], [7.445, 2.252, 6.78], [6.378, 0.031, 11.724], [2.158, 2.069, 6.551], [5.242, 9.342, 11.939], [2.629, 6.923, 6.169], [2.005, 3.361, 12.968], [1.363, 6.406, 8.497], [4.808, 5.997, 10.066], [7.486, 5.762, 8.731], [6.693, 7.176, 8.618], [5.198, 10.013, 6.094], [9.149, 1.403, 10.479], [8.448, 8.192, 6.53], [7.753, 5.43, 10.269], [8.051, 8.001, 11.167], [10.499, 6.681, 6.13], [5.989, 3.708, 5.407], [3.414, 2.833, 13.605], [10.244, 7.855, 9.87], [3.377, 1.341, 7.347], [1.671, 7.519, 13.86], [1.363, 6.176, 6.87], [5.535, 5.246, 15.957], [5.959, 2.256, 6.157], [8.07, 1.96, 11.548], [1.162, 3.162, 7.233], [6.44, 9.789, 7.115], [8.992, 5.94, 12.593], [0.641, 6.454, 9.958], [10.483, 2.286, 10.644], [8.837, 1.728, 7.377], [5.156, 6.067, 6.037], [8.263, 9.516, 8.933], [6.666, 4.734, 7.777], [5.213, 7.354, 9.235], [2.154, 6.514, 12.746], [4.788, 8.552, 5.491], [4.965, 4.142, 11.988], [6.384, 6.252, 12.256], [4.737, 2.256, 7.257], [8.153, 0.751, 13.818], [1.644, 3.34, 8.788], [6.424, 5.077, 6.183], [7.136, 1.12, 12.641], [5.311, 4.227, 14.683], [6.052, 2.166, 13.309], [1.764, 4.975, 13.345], [8.926, 6.031, 8.048], [8.643, 1.626, 8.985], [3.774, 10.405, 6.763], [4.939, 3.33, 13.391], [7.875, 6.406, 11.608], [4.245, 7.67, 7.994], [7.83, 5.786, 5.682], [5.178, 8.525, 10.389], [1.404, 4.589, 6.546], [9.571, 10.308, 10.878], [9.0, 8.878, 10.212], [8.938, 6.659, 6.537], [8.978, 0.225, 6.765], [0.819, 2.469, 13.541], [2.813, 1.052, 8.844], [0.146, 4.929, 10.255], [0.978, 3.5, 10.227], [2.134, 3.44, 11.344], [4.956, 5.729, 11.68], [3.759, 9.863, 12.084], [8.029, 9.513, 7.323], [9.136, 1.504, 18.76], [9.554, 1.513, 24.299], [4.306, 9.346, 23.198], [0.808, 7.907, 24.722], [6.055, 1.511, 24.299], [9.587, 0.355, 20.459], [9.554, 6.762, 24.298], [4.078, 4.455, 20.757], [2.556, 8.23, 22.905], [7.804, 9.349, 23.201], [2.556, 6.759, 24.295], [10.136, 4.659, 16.082], [0.802, 5.467, 24.664], [0.805, 4.096, 23.196], [1.201, 8.31, 19.286], [7.8, 5.469, 24.671], [4.28, 3.501, 18.992], [8.772, 7.166, 17.751], [7.806, 2.661, 24.725], [7.944, 1.513, 20.934], [6.056, 2.982, 22.909], [2.307, 9.926, 18.849], [7.806, 7.911, 24.725], [4.304, 7.908, 24.724], [7.804, 4.099, 23.199], [7.865, 4.19, 21.069], [6.672, 7.867, 14.89], [6.23, 0.451, 20.542], [4.886, 4.507, 17.261], [2.555, 2.979, 22.904], [4.303, 2.658, 24.723], [9.825, 8.68, 16.735], [7.8, 0.22, 24.673], [9.543, 0.26, 22.714], [0.858, 9.461, 21.032], [8.691, 8.215, 15.148], [0.808, 2.658, 24.723], [2.551, 0.255, 22.713], [2.496, 0.456, 20.52], [7.755, 9.502, 21.018], [6.13, 7.404, 18.575], [2.165, 5.38, 20.38], [10.131, 0.039, 16.2], [3.284, 1.848, 19.259], [0.68, 4.297, 21.134], [0.806, 9.346, 23.197], [9.554, 8.234, 22.91], [6.05, 0.259, 22.713], [0.802, 0.217, 24.666], [4.305, 4.097, 23.196], [2.552, 5.505, 22.712], [5.932, 2.343, 19.516], [2.883, 7.18, 19.616], [6.055, 6.759, 24.298], [6.049, 5.508, 22.712], [7.742, 8.301, 19.174], [7.559, 3.49, 17.459], [4.389, 9.957, 20.972], [4.306, 0.216, 24.669], [2.406, 4.414, 18.658], [6.056, 8.232, 22.91], [8.023, 6.93, 20.558], [9.543, 5.509, 22.712], [9.388, 5.529, 20.678], [7.92, 2.966, 19.435], [9.555, 2.984, 22.91], [2.555, 1.51, 24.296], [8.641, 5.18, 17.16], [4.305, 5.466, 24.668], [0.748, 1.458, 20.415], [9.378, 4.474, 18.948], [0.48, 6.658, 20.17], [2.054, 5.87, 15.984], [5.266, 6.85, 20.744], [1.634, 6.805, 11.196], [9.13, 3.838, 13.756], [6.212, 9.326, 15.974], [7.55, 0.943, 16.435], [5.864, 8.56, 13.228], [3.778, 6.443, 12.51], [0.157, 10.314, 13.716], [2.518, 9.568, 9.979], [9.697, 9.306, 18.87], [7.126, 5.698, 15.81], [4.384, 8.812, 17.575], [0.824, 2.275, 17.879], [1.077, 7.899, 17.237], [6.609, 10.09, 18.801]]}, "structure_after_r2SCAN": {"cell_angstrom": [10.5, 10.5, 30.0], "elements": "Si O O O O O O Si O Si O O Si O Si Si O O O O O O O Si O Si Si Si O Si O O Si O Si O O O Si Si O O O O O O Si Si O O O O O O Si Si O O O O O Si Si O O O O Si O Si O Si O Hf Hf O Hf Hf Hf O O Hf Hf O O Hf Hf O Hf O O O O O O O Hf O Hf Hf O O O Hf O O O O O O Hf O O Hf O O O Hf O O O Hf O O O Hf O Hf O O O O O O O Hf Hf O Hf Hf O O O O Ba Ba O Ba O Ba O O Ba Ba O O Ba Ba O O", "tags": "0001010101010001011001101010100111000001011010011110001100101100101111101222212122212212112121222111122122112211111112222221122111212121122121111111111111111111", "positions_angstrom": [[4.192, 7.309, 6.397], [10.113, 2.678, 7.073], [5.676, 0.878, 5.275], [4.662, 6.804, 15.472], [7.445, 2.252, 6.78], [6.23, 0.133, 11.618], [2.158, 2.069, 6.551], [5.137, 9.407, 11.832], [2.629, 6.923, 6.169], [1.986, 3.356, 12.96], [1.363, 6.406, 8.497], [4.834, 6.011, 10.076], [7.486, 5.762, 8.731], [6.693, 7.176, 8.618], [5.198, 10.013, 6.094], [9.14, 1.403, 10.478], [8.448, 8.192, 6.53], [7.736, 5.428, 10.268], [8.005, 8.008, 11.137], [10.499, 6.681, 6.13], [5.989, 3.708, 5.407], [3.394, 2.761, 13.535], [10.236, 7.843, 9.886], [3.377, 1.341, 7.347], [1.621, 7.547, 13.765], [1.363, 6.176, 6.87], [5.328, 5.362, 15.833], [5.959, 2.256, 6.157], [8.034, 1.976, 11.503], [1.162, 3.162, 7.233], [6.44, 9.789, 7.115], [9.066, 5.984, 12.515], [0.628, 6.432, 9.958], [10.48, 2.273, 10.644], [8.837, 1.728, 7.377], [5.156, 6.067, 6.037], [8.263, 9.516, 8.933], [6.666, 4.734, 7.777], [5.213, 7.354, 9.235], [2.166, 6.504, 12.72], [4.788, 8.552, 5.491], [4.963, 4.133, 11.946], [6.409, 6.23, 12.287], [4.737, 2.256, 7.257], [8.088, 0.652, 13.693], [1.644, 3.34, 8.788], [6.424, 5.077, 6.183], [7.071, 1.126, 12.568], [5.178, 4.265, 14.617], [6.065, 2.199, 13.33], [1.798, 4.973, 13.347], [8.926, 6.031, 8.048], [8.643, 1.626, 8.985], [3.774, 10.405, 6.763], [4.899, 3.325, 13.347], [7.884, 6.416, 11.599], [4.245, 7.67, 7.994], [7.83, 5.786, 5.682], [5.141, 8.573, 10.314], [1.404, 4.589, 6.546], [9.548, 10.306, 10.872], [8.988, 8.869, 10.21], [8.938, 6.659, 6.537], [8.978, 0.225, 6.765], [0.782, 2.487, 13.526], [2.813, 1.052, 8.844], [0.11, 4.91, 10.224], [0.965, 3.496, 10.222], [2.113, 3.462, 11.336], [4.974, 5.724, 11.687], [3.631, 9.864, 11.968], [8.029, 9.513, 7.323], [8.824, 1.597, 18.541], [9.241, 1.649, 24.082], [3.994, 9.483, 22.981], [0.495, 8.044, 24.506], [5.742, 1.648, 24.083], [9.274, 0.464, 20.243], [9.241, 6.899, 24.081], [3.785, 4.58, 20.578], [2.243, 8.366, 22.689], [7.491, 9.486, 22.984], [2.243, 6.896, 24.078], [9.945, 4.668, 15.943], [0.489, 5.603, 24.448], [0.492, 4.232, 22.98], [0.936, 8.431, 19.1], [7.487, 5.605, 24.455], [3.992, 3.63, 18.839], [8.501, 7.233, 17.567], [7.493, 2.798, 24.508], [7.639, 1.636, 20.722], [5.743, 3.118, 22.693], [2.036, 10.051, 18.64], [7.494, 8.047, 24.509], [3.992, 8.044, 24.507], [7.491, 4.235, 22.983], [7.556, 4.323, 20.844], [6.528, 7.903, 14.755], [5.92, 0.568, 20.328], [4.629, 4.668, 17.134], [2.242, 3.116, 22.688], [3.99, 2.795, 24.507], [9.573, 8.758, 16.575], [7.488, 0.356, 24.457], [9.23, 0.396, 22.498], [0.553, 9.571, 20.814], [8.551, 8.21, 14.939], [0.495, 2.794, 24.506], [2.238, 0.392, 22.496], [2.193, 0.578, 20.315], [7.435, 9.627, 20.792], [5.834, 7.497, 18.351], [1.857, 5.508, 20.19], [9.929, 0.101, 16.026], [2.982, 1.991, 19.106], [0.374, 4.427, 20.92], [0.493, 9.482, 22.98], [9.241, 8.37, 22.693], [5.738, 0.395, 22.497], [0.489, 0.353, 24.45], [3.992, 4.233, 22.98], [2.239, 5.641, 22.496], [5.634, 2.455, 19.301], [2.596, 7.305, 19.415], [5.743, 6.896, 24.082], [5.736, 5.644, 22.495], [7.437, 8.4, 18.948], [7.292, 3.603, 17.236], [4.081, 10.077, 20.763], [3.993, 0.353, 24.452], [2.127, 4.54, 18.465], [5.743, 8.369, 22.694], [7.719, 7.061, 20.351], [9.23, 5.645, 22.496], [9.082, 5.658, 20.469], [7.624, 3.076, 19.233], [9.242, 3.12, 22.693], [2.242, 1.646, 24.08], [8.432, 5.249, 16.975], [3.992, 5.602, 24.451], [0.432, 1.56, 20.201], [9.109, 4.553, 18.758], [0.178, 6.759, 19.912], [1.877, 5.927, 15.982], [4.965, 6.996, 20.544], [1.659, 6.754, 11.157], [9.092, 3.829, 13.622], [6.107, 9.368, 15.846], [7.338, 1.056, 16.246], [5.774, 8.598, 13.072], [3.787, 6.441, 12.491], [0.096, 10.224, 13.619], [2.476, 9.493, 9.864], [9.392, 9.406, 18.653], [6.91, 5.83, 15.672], [4.131, 8.955, 17.351], [0.54, 2.395, 17.698], [0.826, 8.001, 17.049], [6.286, 10.202, 18.59]]}, "run_times": ["melt and quench of 2 cells with the learned potential PET-MAD, 64 runs (160 atoms): 2,282 to 7,462 s each on 4 vCPUs (AMD EPYC, Intel Xeon).", "r²SCAN relaxation, 126 runs (160 atoms): 100 to 864 s each on 16 vCPUs (AMD EPYC, Intel Xeon).", "HSE06 single point, 4 runs (160 atoms): 441 to 710 s each on 16 vCPUs (AMD EPYC, Intel Xeon)."]}